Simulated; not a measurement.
{"formula": "AlF3", "space_group": "Cmcm", "property": "point defect", "of": {"defect": "Mg on Al's site", "site": ["Al", "4a", 0, 0, 0]}, "method": {"name": "r²SCAN supercell at one k-point, searched from several starting structures in PBEsol, corrected for its size, and set against HSE06's band edges", "program": "VASP 6.6.1, with our DFT code for the band edges and the permittivity, and pydefect 0.10.1 for the correction", "known_error": "Twenty-four acceptors' levels were 0.26 eV from measured ones on average, and mostly too deep, and localised holes were up to 0.8 eV too deep; formation energies were 0.5 eV off for Schottky and Frenkel pairs, nearly all in halides, and a like calculation of neutral oxygen vacancies was 0.8 eV off."}, "notes": ["The remaining notes are on the crystal's structure and ground state.", "A real form can lie above another if it is made at high pressure or temperature. DFT can also misrank two forms, as r²SCAN puts rutile above anatase, and hcp Co above bcc.", "The gap of a halide in r²SCAN is typically 25 to 35% too narrow, by our tests."], "caution": "Some of these results are doubtful; see the notes after them.", "values": {"host_band_gap_eV": 10.26, "stable_charges": [0, -1], "further_charges_may_be_stable": true, "transition_levels": [{"charges": "0/-1", "above_valence_band_eV": 3.28, "below_conduction_band_eV": 6.98, "kind": "hole localised at the defect"}], "formation_energy_with_fermi_level_at_valence_band_top_eV": {"0": 1.03, "-1": 4.31}, "formation_energy_with_fermi_level_in_mid_gap_eV": -0.82, "growth_for_these_energies": {"favours_the_defect": "most", "chemical_potentials_from_elements_at_0_K_eV": {"Mg": -9.33, "Al": -12.18}, "in_equilibrium_with": ["F₂ gas at 1000 K and 1 bar", "solid MgF₂ from the Materials Project"]}, "unpaired_electrons": {"0": 1, "-1": 0}, "capture_of_a_carrier": {"charge_before": 0, "captures": "electron", "zero_phonon_line_eV": 6.98, "relaxation_energy_eV": 2.2, "mean_phonon_energy_meV": 58, "huang_rhys_factor": 37.9, "classical_barrier_to_nonradiative_capture_eV": 2.6, "emission_peak_if_radiative_eV": 4.78, "emission_width_at_300_K_eV": 0.94}}, "structure": {"cell": {"a": 6.927, "b": 11.936, "c": 7.083}, "sites": [["Al", "4a", 0, 0, 0], ["Al", "8d", 0.25, 0.25, 0], ["F", "4c", 0, 0.0274, 0.25], ["F", "8f", 0, 0.2861, 0.0355], ["F", "8g", 0.2223, 0.7269, 0.25], ["F", "16h", 0.1841, 0.1051, 0.5313]], "relaxed_in": "r²SCAN", "starting_structure": "a measured one from the Crystallography Open Database"}, "ground_state": {"method": "r²SCAN", "program": "our DFT code", "energy_above_hull_meV_per_atom": 8, "magnetic_order": "none"}, "notes_on_the_results": {"notes": ["Charges from +1 to −1 were calculated, in a supercell of 72 atoms whose images lie 9.9 Å apart. There, at one mean-value k-point, away from Γ, VASP relaxed eight defect structures with PBEsol, and then, with r²SCAN, the best at each charge that the defect held. A relaxation stops, often at its first step in the second functional, once it is predicted to gain under 4 meV more in the first or 8 meV in the second, and that gain is counted. One that runs out of steps may have up to 50 meV left. The size correction (after Kumagai and Oba) uses a static permittivity of 4.1 to 4.3 by axis. Of two sites it is on the one that is lowest at a charge of −1, by 0.01 eV in PBEsol. Its other charges were started only there, and on another site its levels may differ.", "Aligned by the mean electrostatic potential, HSE06's valence-band top lies 1.17 eV below r²SCAN's, and its conduction-band bottom 0.16 eV above r²SCAN's, whose gap is 8.92 eV with the supercell's settings. Unless it is said below, a deep level stays put while those edges move, so its depth changes by that edge's shift.", "At the level (0/−1) the hole is localised on a single F (one with 1 Al and 1 Mg neighbours). Its energy is taken from the orbital that it empties, in the distorted cell with that orbital filled, since r²SCAN would spread it out, and moves with the valence-band top from r²SCAN to HSE06. It isn't known whether the defect can turn positive, since no starting structure put a second hole into the first one's distortion.", "At a charge of −1, it has 6 F at 1.92 Å, where Al had 6 F at 1.80 Å. At a charge of 0 the defect has the localised hole. 92% of its orbital is on one F. The F's bond to Al, of 1.73 Å, lengthens by 0.28 Å, and its bond to Mg, of 1.92 Å, lengthens by 0.24 Å. The F moves 0.29 Å relative to those neighbours.", "At a charge of 0 the defect can capture an electron from the conduction-band bottom, which frees 6.98 eV. The atoms then move, by 2.8 amu^½ Å in mass-weighted distance, and give 2.20 eV to phonons, so the emission peaks at 4.78 eV. Of that relaxation, 0.63 eV is the correction for the cell's size, mostly for the ions' polarisation beyond it. The motion and its forces are only those within the cell. By the forces that set off that motion, the phonons' mean energy is 58 meV, and so the Huang–Rhys factor is 38. That makes the band 0.84 eV wide at half its height in the cold, and 0.94 eV at 300 K. The two states' parabolas cross 2.6 eV up, which is the classical barrier to capture without light. Any error in HSE06's gap passes into these energies. Stiff modes rule the phonons' mean energy, so the Huang–Rhys factor is a lower bound. In our tests in GaN, this method's emission peaks were 0.15 to 0.9 eV too low.", "By this method a hole also traps itself in the perfect crystal, by 1.66 eV, so no more than the rest of its depth binds it to the defect.", "F₂ is taken as no richer than at 1000 K and 1 bar, and all else is at 0 K. With the Fermi level less than 5.95 eV below the conduction-band bottom its energy is below zero, so it would form until it had pushed the Fermi level back.", "Only the nearest neighbours are listed, so longer bonds may be left out. HSE06 often makes so wide a gap too narrow, by a few tenths of an eV or, in the widest, by over 2 eV, so levels may lie further from one edge or both than is given, and one just inside the true gap may be missed. The edges' error also passes into the formation energies of charged states, and of those with a shallow or localised carrier.", "The remaining notes are on the crystal's structure and ground state.", "The crystal lies 8 meV per atom above another structure of this formula, a measured one (COD 1000467) in space group R-3c."]}, "run_times": {"this_property": ["Our DFT code, r²SCAN single point (24 atoms, 36 k-points): 9 s on 4 vCPUs (AMD EPYC).", "Our DFT code, HSE06 single point with band energies (24 atoms, 3×3×3 k-mesh, bands at 1 k-point): 30 s on 16 vCPUs (AMD EPYC).", "Our DFT code, r²SCAN single point with band energies (24 atoms, 84 k-points, bands at 4 k-points): 16 s on 4 vCPUs (AMD EPYC).", "Our DFT code, r²SCAN DFPT Γ-point phonons, permittivity and Born charges with their ground state (24 atoms, 36 k-points, further k-points of its own for the field's response): 34 s on 16 vCPUs (AMD EPYC).", "pydefect, finite-size charge corrections, 15 runs: 2 to 8 s each on 4 vCPUs (AMD EPYC), summing to 55 s.", "Its runs, timed or not, include those on the perfect crystal, and any on an element, but not those behind its hull of competing phases."]}}